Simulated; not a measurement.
{"formula": "NaPu2Br6", "space_group": "R3", "property": "band gap", "method": {"name": "HSE06, without phonons or spin–orbit coupling", "program": "dft", "known_error": "We have no test on such magnets, and in our tests on four magnetic dioxides of actinides HSE06 missed the measured gap by 0.3 eV on average."}, "notes": ["Spin–orbit coupling, which is left out, splits the 5f bands of plutonium, and may change this gap markedly.", "HSE06 with spin–orbit coupling isn't set up here for magnets.", "Coordinates of k are in the reciprocal axes of the conventional cell.", "The remaining notes are on the crystal's structure and ground state.", "A partly filled 5f shell has several states in r²SCAN, and a calculation can end in one that is up to 0.1 eV per atom above the lowest, with another gap and another ranking of the magnetic orders. In our tests, r²SCAN put plutonium's dihalides, Pu₂Cl₅ and Pu₂Br₅ 50 to 150 meV per atom below mixtures of the metal and the trihalide. That is doubtful, since a study of the phase diagram of Pu and PuCl₃ found no lower chloride (Los Alamos report LADC-5728).", "r²SCAN puts the filled 5f levels of plutonium too high and the empty ones too low, so the real gap may be much wider than r²SCAN's, as it was by 1.5 to 2 eV in our tests of three dioxides.", "The ground state's two gaps alone don't show whether spin–orbit coupling has inverted the bands.", "r²SCAN+rVV10 can choose the wrong magnetic order, or give one to a crystal that really has none."], "caution": "The crystal's structure or ground state is in some doubt; see the notes after the results.", "structure": {"cell": {"a": 7.31, "c": 20.054}, "sites": [["Na", "3a", 0, 0, 0], ["Pu", "3a", 0, 0, 0.3083], ["Pu", "3a", 0, 0, 0.496], ["Br", "9b", 0.0241, 0.3614, 0.5679], ["Br", "9b", 0.0192, 0.6595, 0.0684]], "relaxed_in": "r²SCAN+rVV10", "starting_structure": "a calculated one from the Alexandria database"}, "values": {"band_gap_eV": 0.93, "gap_type": "direct", "valence_top_at": "zone-boundary point k = (0, 0, 1.5)", "conduction_bottom_at": "zone-boundary point k = (0, 0, 1.5)", "least_direct_gap_eV": 0.93, "band_gap_with_spin_orbit_eV": null}, "ground_state": {"method": "r²SCAN+rVV10", "program": "dft", "energy_above_hull_meV_per_atom": 48, "band_gap_eV": 0.32, "band_gap_with_spin_orbit_eV": 0.19, "magnetic_order": "ferromagnetic", "kind_of_order_is_decided_in_this_method": false}, "notes_on_the_results": {"notes": ["Both edges belong to the majority spin.", "The remaining notes are on the crystal's structure and ground state.", "The ground state's moments on plutonium are the spins alone, without the orbital moments that spin–orbit coupling brings. The real moments on plutonium, and their order, may be quite different, or they may vanish.", "A distortion to a lower symmetry strains the crystal by up to 1.1% and shifts atoms by up to 0.03 Å, which is averaged out in the structure that is given."]}, "run_times": {"this_property": ["HSE06 single point with band energies, with its SCF unconverged (9 atoms, 3×3×3 k-mesh, bands at 7 k-points, spin-polarised): 44 s on 16 vCPUs (Intel Xeon).", "HSE06 single point with band energies, 2 runs (9 atoms, 3×3×3 k-mesh, bands at 7 k-points, spin-polarised): 18 to 33 min each on 16 vCPUs (Intel Xeon).", "PBEsol+U single point, 2 runs (9 atoms, 8 k-points, spin-polarised): 6 s to 3.0 min each on 4 vCPUs.", "PBEsol+U search for the lowest filling of the orbitals (9 atoms, 8 k-points, spin-polarised, light settings): 3.2 min on 4 vCPUs (Intel Xeon).", "Together these used 14 vCPU-hours."]}}